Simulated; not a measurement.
{"fragment": "Si", "formula": "Si", "face": "NiSi(111)", "about": "Part of a network of reactions for the thermal atomic layer deposition of NiSi on itself. The slab was cut from the crystal at rev-vdW-DF2's lattice (a = 5.156, b = 3.364, c = 5.600 Å), and is 8.2 Å thick, with its lowest 57% of atoms held and Ni and Si outermost. In rev-vdW-DF2 it had the lowest surface energy, by only 1 to 3%, of 39 endings of 9 low-index faces that aren't polar, each in its smallest cell, at chemical potentials midway between those of the film's equilibria with its two neighbouring solids. In rev-vdW-DF2's tests of this slab with Cl, CO and an adatom, a finer k-mesh than the energies' moved an energy of adsorption by up to 0.01 eV (0.8%), a wider cell (where the site was the same) by 0.009 eV (0.7%), and more held layers by 0.03 eV (2.3%), where the percentages are of those energies' mean size.", "method": "Plane-wave PAW DFT. rev-vdW-DF2 made the structures and vibrations, from starts that learned potentials proposed, and r²SCAN+rVV10, optB88-vdW and RPBE are single points on those structures. optB88-vdW is close kin to rev-vdW-DF2, so their agreement shows little, and RPBE has no dispersion, so it binds large fragments too weakly. A star marks what is adsorbed. Each fragment is alone in its cell on a clean face, where a film that grows is crowded and rough. Energies are electronic, with no zero-point energy unless they say so. The slab is Ni42Si48, with its lowest 51 atoms held, in a cell of 1.16 nm² by 22.5 Å, with a dipole correction. Its k-mesh is 2×2 shifted for structures and 3×3 shifted for energies, which are extrapolated from a Gaussian smearing of 0.2 eV. Each energy had a search for lower electronic states. rev-vdW-DF2's also tested for a magnet, and the other methods have spin only where it found one. Free molecules and solids were relaxed in rev-vdW-DF2 too, in cells and meshes of their own, and each method has one cutoff for them and the slab. Atoms count as bonded within 1.22 times the sum of their covalent radii plus 0.1 Å, and hollows of different stacking aren't told apart. Wavenumbers are with the slab held still, so by the reduced mass the stretch of a bond to one of its atoms is too low, by up to about half where that atom is much the lighter.", "search": "The learned potential PET-MAD relaxed 32 starts, which were made by docking it at random sites. Another learned potential relaxed 48 more starts. DFT relaxed 2 of the proposed structures.", "known_errors": ["Against 9 binding energies of H, O and small molecules on Ru, Rh and Ir, derived from measurements, the mean absolute error was 0.33 eV (29% of the mean size) in rev-vdW-DF2, 0.49 (43%) in r²SCAN+rVV10, 0.33 (29%) in optB88-vdW and 0.29 (25%) in RPBE. In rev-vdW-DF2, all of them were too strong. RPBE's error is mostly that of NH₃ and two alkanes, which it binds too weakly or not at all. In rev-vdW-DF2, 7 differences between them of over 0.2 eV (0.61 on average) were 25% off, and 100% had the right sign. So rev-vdW-DF2 missed our pass mark (0.2 eV and 25%, with differences under 50% off and 85% right in sign). Trends between faces are barely tested. No measured case had a halogen, a precursor or a large ligand, or was on Mo or a compound.", "No measured case had B, Si, P, a bare cluster or a C–C scission, and the error in an energy of formation grows with each atom.", "A random 75 early fragments were searched again, about three times as hard and from another seed. In rev-vdW-DF2 that found a state over 0.1 eV lower (3% of a mean formation energy) in 6 of them, by at most 0.8 eV. The larger ones among them had had about 50 to 65 starts on PET-MAD, where later ones have 112."], "formation_energy_eV": {"reaction": "SiH4(g) → Si* + 2 H2(g)", "rev-vdW-DF2": -0.69, "r²SCAN+rVV10": -0.79, "optB88-vdW": -0.52, "RPBE": -0.48, "range": "0.31 eV, 50% of their mean size (0.27 eV without RPBE)", "signs": "agree"}, "in_rev-vdW-DF2": {"bonded": "Si to 2 Ni and 3 Si", "bonds_to_the_slab_Å": {"Si1–Si(s)": [2.36, 2.38, 2.39], "Si1–Ni(s)": [2.54, 2.63]}, "bader_charge_e": 0.04, "work_function_eV": {"clean": 4.92, "with_it": 4.92}, "d_band_centre_of_the_bonded_atoms_when_clean_eV": -2.1, "largest_move_of_a_slab_atom_Å": 0.29, "wavenumbers_cm-1": "178 284 291", "poses_and_their_eV_above_it_on_the_structures_mesh": [["Si to 2 Ni and 3 Si", 0.0], ["Si to 1 Ni and 3 Si", 0.31]], "structure_Å": "Si1 0.00 0.00 0.59; Ni(s) 1.26 0.93 -1.41; Si(s) -0.77 1.88 -0.66; Si(s) -1.14 -1.91 -0.22; Ni(s) -2.50 0.15 -0.23; Si(s) 2.21 -0.77 0.10"}, "run_times": ["a search for a fragment's poses with the learned potential PET-MAD (91 atoms): 90 s on 16 vCPUs (AMD EPYC).", "relaxations with a learned potential, and not DFT (91 atoms): 2 s on one shared H100.", "rev-vdW-DF2 relaxation of a slab, 3 runs (90 to 91 atoms): 40 to 76 s each on 16 vCPUs (AMD EPYC).", "rev-vdW-DF2 single point on a slab, with a search for lower electronic states, 3 runs (90 to 91 atoms): 17 to 365 s each on 16 vCPUs (AMD EPYC).", "r²SCAN+rVV10 single point on a slab, with a search for lower electronic states, 2 runs (90 to 91 atoms): 106 to 177 s each on 16 vCPUs (AMD EPYC).", "optB88-vdW single point on a slab, with a search for lower electronic states, 2 runs (90 to 91 atoms): 37 to 50 s each on 16 vCPUs (AMD EPYC).", "RPBE single point on a slab, with a search for lower electronic states, 2 runs (90 to 91 atoms): 27 to 47 s each on 16 vCPUs (AMD EPYC).", "rev-vdW-DF2 force constants of an adsorbate by finite differences in the DFT code (91 atoms): 82 s on 16 vCPUs (AMD EPYC)."]}